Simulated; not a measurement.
{"formula": "ScAg3", "space_group": "Pm-3n", "property": "optical response and colour of a metal", "method": {"name": "r²SCAN", "program": "dft", "known_error": "In our tests on 21 metals, its reflectance near 633 nm missed the measured one by 4 percentage points in the median, but by 19 to 28 in copper, TiN and AuAl₂, and in an earlier test by 38 in VN."}, "notes": ["The spectrum is that of independent particles, without local fields or spin–orbit coupling. The free electrons' damping isn't calculated, but taken as 0.1 eV. The transitions between bands are smeared by 0.1 eV, and their lifetimes, which would smooth peaks and dips, are left out.", "A reflectance is a flat surface's at normal incidence, and the colour is that of its mirror reflection in daylight. They and ε are means over polarisations. The film is free-standing and has that mean ε, and the sunlight is AM1.5G. The sphere is far smaller than the wavelength, and a value for a range is a mean over photon energy. The dip is the lowest clear local minimum from 390 to 750 nm, and its place is only rough.", "r²SCAN puts the filled d bands of Ag too high, so any transitions from them begin too low, in a true metal by some tenths of an eV.", "The lowest plasmon is taken as the first energy at which ε₁ rises through zero with an ε₂ under 2, or under 5 if that zero is sharp. The strongest peak of energy loss can lie far higher. Over 8 eV ε₁ often grazes zero, so the plasmon can be many eV wide, and another zero could have counted. Its energy hasn't been tested against measurement."], "values": {"unscreened_plasma_energy_of_free_electrons_eV": 2.59, "lowest_plasmon_eV": 10.11, "interband_onset_eV": 0.52, "reflectance_percent": {"450 nm": 44, "550 nm": 64, "633 nm": 67, "650 nm": 67}, "permittivity_at_633_nm": {"ε1": -12, "ε2": 29}, "dip_in_reflectance": {"wavelength_nm": 420, "reflectance_percent": 41}, "interband_ε2": {"0.5 eV": 0.8, "0.75 eV": 2.5, "1 eV": 17, "1.25 eV": 44, "1.5 eV": 48, "2 eV": 26, "3 eV": 11, "5 eV": 6.1}, "plasmonic_quality_−ε1/ε2_at_633_nm": 0.4, "colour_CIELAB": {"L*": 83, "a*": -1, "b*": 17, "C*": 17}, "sunlight_absorbed_by_an_opaque_piece_percent": 42, "daylight_through_a_10_nm_film_percent": 25, "absorption_of_a_small_sphere_in_water_um2_per_um3": {"400 to 700 nm": 18, "700 to 1350 nm": 2.3}, "mean_interband_ε2_from_800_to_2500_nm": 23}, "structure": {"cell": {"a": 5.258}, "sites": [["Sc", "2a", 0, 0, 0], ["Ag", "6c", 0.25, 0, 0.5]], "relaxed_in": "r²SCAN", "starting_structure": "a calculated one from the Alexandria database"}, "ground_state": {"method": "r²SCAN", "program": "dft", "energy_above_hull_meV_per_atom": 37, "magnetic_order": "none"}, "notes_on_the_results": {"notes": ["The mean ε₁ first rises through zero at 0.44 eV, but with an ε₂ of 7.7 that is too damped to count as a plasmon. The lowest zero that is sharp, or has little loss, is the plasmon at 10.11 eV.", "Up to 8 eV, the mean ε₂ of the transitions between bands has local peaks of 51 at 1.4 eV, 13 at 3.2 eV and 7.6 at 5.4 eV. It first reaches 1 at 0.52 eV. A clear window, in which it stays under 1 just above the plasmon, is looked for only where the plasmon lies under 5 eV.", "Between 0.5 and 5 eV, a small sphere of it in water absorbs with its most prominent peak at 4.79 eV, where its cross-section for each volume is 79 μm² per μm³ and ε is −1.7 + 5.9i. The sphere's plasmon needs ε₁ near −3.5 and a small ε₂.", "The remaining notes are on the crystal's structure and ground state.", "Another structure of this formula, one from OQMD in space group Pmmn, lies 19 meV per atom below the crystal."]}, "run_times": {"this_property": ["r²SCAN single point with independent-particle optics (8 atoms, 500 k-points, 123 bands, k·p interpolation between the k-points): 40 s on 4 vCPUs (Intel Xeon)."]}}